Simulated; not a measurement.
{"material": "amorphous Y₀.₆Al₀.₄O₁.₅ on GaN", "family": "amorphous insulators on GaN and silicon carbide", "design": {"channel": "GaN", "host": "Y", "guest": "Al", "share": 0.4, "nitrogen": 0}, "what": "one periodic stack of amorphous Y₀.₆Al₀.₄O₁.₅ and GaN(0001), with two interfaces", "formula": "Al18Ga120Y26H18N120O75", "method": "Quenched from the melt with the learned potential PET-MAD, and partly relaxed in r²SCAN with the channel's inner planes held. The barriers use this stack's line-up, HSE06 edges for the channel, and dielectric-dependent PBE0 edges for the vibrating glass. The channel is two mirrored halves, whose backs are capped with hydrogen and face each other across a gap.", "check_against_measurements": {"summary": "Barriers for holes were compared with 18 photoemission values from three groups, mostly of simple oxides on GaN. A change of insulator within one group's values was 0.63 eV off, against 1.03 eV for predicting no change, but among the metal oxides alone it was hardly better than predicting no change. Barriers for electrons failed the same check (1.6 eV off, no better than no change), and oxynitrides, the interface's own dipole and the other properties are unchecked.", "properties": {"barrier for holes": {"bar": "missed, with an error in a change of 0.63 eV, where 0.5 was allowed and predicting no change gives 1.03", "least_change_taken_as_resolved": "0.65 eV"}}, "failed": {"barrier for electrons": "an error in a change of 1.63 eV, against a bar of 0.50 and 1.60 for predicting no change"}}, "known_limit": "Against 12 measured cases on GaN and SiC, ten of this method's conduction edges were within about 0.8 eV, as often high as low. MgO's was about 3 eV too low, and that of an oxide of Al and Ti 1.5 eV too high. So a change in the barrier for electrons between insulators was no better than predicting none.", "caveats": ["By our own rule, a cell is partly crystallised if its cations' strongest Bragg peak is over half a perfect crystal's. Glassy ones have 0.15 to 0.4 of it, and some lie between.", "The hybrid's gaps of these glasses can miss those of real films by about 2 eV either way. Silica's is 9.9 eV against a measured 8.9 (Afanas'ev and Stesmans, 2000), and MgO's barriers on GaN are 2.3 eV for holes and 0.1 for electrons, against a measured 1.2 and 2.8 (Supardan and colleagues, 2019)."], "quench_ps": 13.8, "partly_crystallised": false, "strongest_bragg_peak_of_the_cations": 0.249, "barriers_ev": {"electrons": 1.842, "holes": 1.21}, "r2scan_gap_at_one_k_point_ev": 2.257, "largest_force_left_ev_angstrom": 0.042, "structure_from_learned_potential": {"lattice_angstrom": [[9.567, 5.524, 0.0], [-9.567, 5.524, 0.0], [0.0, 0.0, 45.94]], "sites_fractional": [["Ga", 1.0, 0.4945, 0.6111], ["Ga", 0.1595, 0.8263, 0.6128], ["Ga", 0.0046, 0.0025, 0.6061], ["Ga", 0.1654, 0.3332, 0.6079], ["Ga", 0.336, 0.6636, 0.6138], ["Ga", 0.3305, 0.1662, 0.6102], ["Ga", 0.5031, 0.4959, 0.6116], ["Ga", 0.6729, 0.8365, 0.6117], ["Ga", 0.4999, 0.9948, 0.6095], ["Ga", 0.6674, 0.3257, 0.6082], ["Ga", 0.8342, 0.6637, 0.609], ["Ga", 0.8332, 0.1673, 0.6096], ["N", 0.1687, 0.6652, 0.5983], ["N", 0.3289, 0.9945, 0.5984], ["N", 0.1703, 0.1695, 0.5942], ["N", 0.3378, 0.4995, 0.5977], ["N", 0.5019, 0.8286, 0.5975], ["N", 0.5004, 0.3291, 0.5964], ["N", 0.6674, 0.6666, 0.5975], ["N", 0.8343, 0.0012, 0.5959], ["N", 0.665, 0.1603, 0.5952], ["N", 0.8343, 0.4966, 0.5962], ["N", 0.9995, 0.83, 0.596], ["N", 0.9983, 0.3307, 0.595], ["Ga", 0.1674, 0.6667, 0.5553], ["Ga", 0.3322, 0.9989, 0.5549], ["Ga", 0.1678, 0.1677, 0.5528], ["Ga", 0.3347, 0.5009, 0.5547], ["Ga", 0.5001, 0.832, 0.5548], ["Ga", 0.4997, 0.3329, 0.5541], ["Ga", 0.6664, 0.6669, 0.5546], ["Ga", 0.8324, 0.0001, 0.5537], ["Ga", 0.6666, 0.1657, 0.5533], ["Ga", 0.8341, 0.4995, 0.5539], ["Ga", 0.0005, 0.8322, 0.5537], ["Ga", 0.9994, 0.3331, 0.5534], ["N", 0.0, 0.5, 0.5403], ["N", 0.1667, 0.8333, 0.5403], ["N", 0.0, 0.0, 0.5403], ["N", 0.1667, 0.3333, 0.5403], ["N", 0.3333, 0.6667, 0.5403], ["N", 0.3333, 0.1667, 0.5403], ["N", 0.5, 0.5, 0.5403], ["N", 0.6667, 0.8333, 0.5403], ["N", 0.5, 0.0, 0.5403], ["N", 0.6667, 0.3333, 0.5403], ["N", 0.8333, 0.6667, 0.5403], ["N", 0.8333, 0.1667, 0.5403], ["Ga", 0.0, 0.5, 0.4977], ["Ga", 0.1667, 0.8333, 0.4977], ["Ga", 0.0, 0.0, 0.4977], ["Ga", 0.1667, 0.3333, 0.4977], ["Ga", 0.3333, 0.6667, 0.4977], ["Ga", 0.3333, 0.1667, 0.4977], ["Ga", 0.5, 0.5, 0.4977], ["Ga", 0.6667, 0.8333, 0.4977], ["Ga", 0.5, 0.0, 0.4977], ["Ga", 0.6667, 0.3333, 0.4977], ["Ga", 0.8333, 0.6667, 0.4977], ["Ga", 0.8333, 0.1667, 0.4977], ["N", 0.1667, 0.6667, 0.4837], ["N", 0.3333, 1.0, 0.4837], ["N", 0.1667, 0.1667, 0.4837], ["N", 0.3333, 0.5, 0.4837], ["N", 0.5, 0.8333, 0.4837], ["N", 0.5, 0.3333, 0.4837], ["N", 0.6667, 0.6667, 0.4837], ["N", 0.8333, 1.0, 0.4837], ["N", 0.6667, 0.1667, 0.4837], ["N", 0.8333, 0.5, 0.4837], ["N", 0.0, 0.8333, 0.4837], ["N", 1.0, 0.3333, 0.4837], ["Ga", 0.1667, 0.6667, 0.4411], ["Ga", 0.3333, 1.0, 0.4411], ["Ga", 0.1667, 0.1667, 0.4411], ["Ga", 0.3333, 0.5, 0.4411], ["Ga", 0.5, 0.8333, 0.4411], ["Ga", 0.5, 0.3333, 0.4411], ["Ga", 0.6667, 0.6667, 0.4411], ["Ga", 0.8333, 1.0, 0.4411], ["Ga", 0.6667, 0.1667, 0.4411], ["Ga", 0.8333, 0.5, 0.4411], ["Ga", 0.0, 0.8333, 0.4411], ["Ga", 1.0, 0.3333, 0.4411], ["N", 0.0, 0.5, 0.4272], ["N", 0.1667, 0.8333, 0.4272], ["N", 0.0, 0.0, 0.4272], ["N", 0.1667, 0.3333, 0.4272], ["N", 0.3333, 0.6667, 0.4272], ["N", 0.3333, 0.1667, 0.4272], ["N", 0.5, 0.5, 0.4272], ["N", 0.6667, 0.8333, 0.4272], ["N", 0.5, 0.0, 0.4272], ["N", 0.6667, 0.3333, 0.4272], ["N", 0.8333, 0.6667, 0.4272], ["N", 0.8333, 0.1667, 0.4272], ["Ga", 0.0, 0.5, 0.3846], ["Ga", 0.1667, 0.8333, 0.3846], ["Ga", 0.0, 0.0, 0.3846], ["Ga", 0.1667, 0.3333, 0.3846], ["Ga", 0.3333, 0.6667, 0.3846], ["Ga", 0.3333, 0.1667, 0.3846], ["Ga", 0.5, 0.5, 0.3846], ["Ga", 0.6667, 0.8333, 0.3846], ["Ga", 0.5, 0.0, 0.3846], ["Ga", 0.6667, 0.3333, 0.3846], ["Ga", 0.8333, 0.6667, 0.3846], ["Ga", 0.8333, 0.1667, 0.3846], ["N", 0.1667, 0.6667, 0.3707], ["N", 0.3333, 1.0, 0.3707], ["N", 0.1667, 0.1667, 0.3707], ["N", 0.3333, 0.5, 0.3707], ["N", 0.5, 0.8333, 0.3707], ["N", 0.5, 0.3333, 0.3707], ["N", 0.6667, 0.6667, 0.3707], ["N", 0.8333, 1.0, 0.3707], ["N", 0.6667, 0.1667, 0.3707], ["N", 0.8333, 0.5, 0.3707], ["N", 0.0, 0.8333, 0.3707], ["N", 1.0, 0.3333, 0.3707], ["H", 0.3333, 1.0, 0.3485], ["H", 0.1667, 0.1667, 0.3485], ["H", 0.3333, 0.5, 0.3485], ["H", 0.5, 0.8333, 0.3485], ["H", 0.6667, 0.6667, 0.3485], ["H", 0.6667, 0.1667, 0.3485], ["H", 0.8333, 0.5, 0.3485], ["H", 0.0, 0.8333, 0.3485], ["H", 1.0, 0.3333, 0.3485], ["Ga", 0.9972, 0.4968, 0.0013], ["Ga", 0.1685, 0.83, 0.0018], ["Ga", 0.0008, 0.9931, 0.0014], ["Ga", 0.1634, 0.3276, 0.0021], ["Ga", 0.3316, 0.662, 0.9974], ["Ga", 0.3362, 0.1627, 0.0005], ["Ga", 0.4957, 0.4992, 0.9988], ["Ga", 0.6719, 0.8287, 0.0011], ["Ga", 0.5023, 0.9924, 0.9978], ["Ga", 0.6684, 0.3305, 0.9981], ["Ga", 0.8321, 0.6604, 0.9988], ["Ga", 0.8311, 0.1623, 0.0022], ["N", 0.1679, 0.6627, 0.0139], ["N", 0.3374, 0.9962, 0.0141], ["N", 0.1679, 0.1609, 0.014], ["N", 0.3294, 0.4967, 0.0138], ["N", 0.5011, 0.8271, 0.0127], ["N", 0.5016, 0.3329, 0.0127], ["N", 0.6661, 0.6594, 0.014], ["N", 0.8361, 0.9977, 0.0149], ["N", 0.6631, 0.1616, 0.0131], ["N", 0.8296, 0.4959, 0.0143], ["N", 0.9994, 0.8276, 0.0141], ["N", 0.9975, 0.3302, 0.0151], ["Ga", 0.1675, 0.6659, 0.0564], ["Ga", 0.3346, 0.9998, 0.0565], ["Ga", 0.1672, 0.1658, 0.0568], ["Ga", 0.3336, 0.5006, 0.0563], ["Ga", 0.4997, 0.8325, 0.0557], ["Ga", 0.501, 0.334, 0.0557], ["Ga", 0.6667, 0.6651, 0.0563], ["Ga", 0.8336, 0.9996, 0.0571], ["Ga", 0.6653, 0.1661, 0.0561], ["Ga", 0.8323, 0.4995, 0.0564], ["Ga", 0.9995, 0.8321, 0.0567], ["Ga", 0.9998, 0.3334, 0.0572], ["N", 0.0, 0.5, 0.0705], ["N", 0.1667, 0.8333, 0.0705], ["N", 0.0, 0.0, 0.0705], ["N", 0.1667, 0.3333, 0.0705], ["N", 0.3333, 0.6667, 0.0705], ["N", 0.3333, 0.1667, 0.0705], ["N", 0.5, 0.5, 0.0705], ["N", 0.6667, 0.8333, 0.0705], ["N", 0.5, 0.0, 0.0705], ["N", 0.6667, 0.3333, 0.0705], ["N", 0.8333, 0.6667, 0.0705], ["N", 0.8333, 0.1667, 0.0705], ["Ga", 0.0, 0.5, 0.1131], ["Ga", 0.1667, 0.8333, 0.1131], ["Ga", 0.0, 0.0, 0.1131], ["Ga", 0.1667, 0.3333, 0.1131], ["Ga", 0.3333, 0.6667, 0.1131], ["Ga", 0.3333, 0.1667, 0.1131], ["Ga", 0.5, 0.5, 0.1131], ["Ga", 0.6667, 0.8333, 0.1131], ["Ga", 0.5, 0.0, 0.1131], ["Ga", 0.6667, 0.3333, 0.1131], ["Ga", 0.8333, 0.6667, 0.1131], ["Ga", 0.8333, 0.1667, 0.1131], ["N", 0.1667, 0.6667, 0.127], ["N", 0.3333, 1.0, 0.127], ["N", 0.1667, 0.1667, 0.127], ["N", 0.3333, 0.5, 0.127], ["N", 0.5, 0.8333, 0.127], ["N", 0.5, 0.3333, 0.127], ["N", 0.6667, 0.6667, 0.127], ["N", 0.8333, 1.0, 0.127], ["N", 0.6667, 0.1667, 0.127], ["N", 0.8333, 0.5, 0.127], ["N", 0.0, 0.8333, 0.127], ["N", 1.0, 0.3333, 0.127], ["Ga", 0.1667, 0.6667, 0.1696], ["Ga", 0.3333, 1.0, 0.1696], ["Ga", 0.1667, 0.1667, 0.1696], ["Ga", 0.3333, 0.5, 0.1696], ["Ga", 0.5, 0.8333, 0.1696], ["Ga", 0.5, 0.3333, 0.1696], ["Ga", 0.6667, 0.6667, 0.1696], ["Ga", 0.8333, 1.0, 0.1696], ["Ga", 0.6667, 0.1667, 0.1696], ["Ga", 0.8333, 0.5, 0.1696], ["Ga", 0.0, 0.8333, 0.1696], ["Ga", 1.0, 0.3333, 0.1696], ["N", 0.0, 0.5, 0.1835], ["N", 0.1667, 0.8333, 0.1835], ["N", 0.0, 0.0, 0.1835], ["N", 0.1667, 0.3333, 0.1835], ["N", 0.3333, 0.6667, 0.1835], ["N", 0.3333, 0.1667, 0.1835], ["N", 0.5, 0.5, 0.1835], ["N", 0.6667, 0.8333, 0.1835], ["N", 0.5, 0.0, 0.1835], ["N", 0.6667, 0.3333, 0.1835], ["N", 0.8333, 0.6667, 0.1835], ["N", 0.8333, 0.1667, 0.1835], ["Ga", 0.0, 0.5, 0.2261], ["Ga", 0.1667, 0.8333, 0.2261], ["Ga", 0.0, 0.0, 0.2261], ["Ga", 0.1667, 0.3333, 0.2261], ["Ga", 0.3333, 0.6667, 0.2261], ["Ga", 0.3333, 0.1667, 0.2261], ["Ga", 0.5, 0.5, 0.2261], ["Ga", 0.6667, 0.8333, 0.2261], ["Ga", 0.5, 0.0, 0.2261], ["Ga", 0.6667, 0.3333, 0.2261], ["Ga", 0.8333, 0.6667, 0.2261], ["Ga", 0.8333, 0.1667, 0.2261], ["N", 0.1667, 0.6667, 0.2401], ["N", 0.3333, 1.0, 0.2401], ["N", 0.1667, 0.1667, 0.2401], ["N", 0.3333, 0.5, 0.2401], ["N", 0.5, 0.8333, 0.2401], ["N", 0.5, 0.3333, 0.2401], ["N", 0.6667, 0.6667, 0.2401], ["N", 0.8333, 1.0, 0.2401], ["N", 0.6667, 0.1667, 0.2401], ["N", 0.8333, 0.5, 0.2401], ["N", 0.0, 0.8333, 0.2401], ["N", 1.0, 0.3333, 0.2401], ["H", 0.3333, 1.0, 0.2623], ["H", 0.1667, 0.1667, 0.2623], ["H", 0.3333, 0.5, 0.2623], ["H", 0.5, 0.8333, 0.2623], ["H", 0.6667, 0.6667, 0.2623], ["H", 0.6667, 0.1667, 0.2623], ["H", 0.8333, 0.5, 0.2623], ["H", 0.0, 0.8333, 0.2623], ["H", 1.0, 0.3333, 0.2623], ["O", 0.4292, 0.5933, 0.8995], ["O", 0.7055, 0.4588, 0.8201], ["O", 0.667, 0.4706, 0.6991], ["Y", 0.8134, 0.5141, 0.7351], ["Al", 0.9017, 0.5566, 0.822], ["Y", 0.0907, 0.5168, 0.8634], ["O", 0.3766, 0.2341, 0.8014], ["O", 0.7061, 0.2858, 0.7449], ["Y", 0.1672, 0.4032, 0.7391], ["O", 0.1293, 0.8127, 0.6541], ["O", 0.2839, 0.9557, 0.8358], ["O", 0.0392, 0.2041, 0.8172], ["Al", 0.5344, 0.608, 0.7501], ["Al", 0.3394, 0.1318, 0.8325], ["O", 0.0113, 0.4698, 0.6498], ["O", 0.6503, 0.5376, 0.7599], ["O", 0.9142, 0.8668, 0.6913], ["Y", 0.2734, 0.3857, 0.805], ["Y", 0.4107, 0.3972, 0.8716], ["O", 0.1307, 0.2961, 0.9624], ["O", 0.1817, 0.6247, 0.7432], ["O", 0.0806, 0.0057, 0.8087], ["O", 0.912, 0.5059, 0.7802], ["O", 0.6103, 0.4419, 0.893], ["Al", 0.155, 0.1814, 0.6651], ["O", 0.3415, 0.8273, 0.6973], ["O", 0.7441, 0.2058, 0.8917], ["Al", 0.9833, 0.1451, 0.9499], ["Al", 0.2583, 0.79, 0.829], ["Al", 0.6942, 0.4773, 0.6622], ["O", 0.7073, 0.8689, 0.652], ["O", 0.0192, 0.0211, 0.6453], ["O", 0.5345, 0.1677, 0.6951], ["Y", 0.5071, 0.35, 0.9364], ["O", 0.9809, 0.1463, 0.9122], ["O", 0.8394, 0.1573, 0.9615], ["Y", 0.1376, 0.067, 0.9032], ["Y", 0.3338, 0.0107, 0.6764], ["Al", 0.6126, 0.1278, 0.725], ["O", 0.9834, 0.8294, 0.9124], ["O", 0.4826, 0.9671, 0.9568], ["O", 0.9867, 0.9922, 0.9592], ["Y", 0.6759, 0.6511, 0.8067], ["Y", 0.0636, 0.0405, 0.7234], ["Al", 0.8475, 0.8263, 0.9415], ["O", 0.2318, 0.1743, 0.8554], ["O", 0.2749, 0.7458, 0.8662], ["O", 0.4173, 0.808, 0.8167], ["O", 0.8572, 0.6845, 0.9585], ["O", 0.9023, 0.588, 0.864], ["O", 0.539, 0.4815, 0.6507], ["O", 0.9811, 0.1356, 0.6866], ["O", 0.9635, 0.9093, 0.7624], ["Y", 0.788, 0.0213, 0.8846], ["Y", 0.4535, 0.4288, 0.6953], ["O", 0.3038, 0.9984, 0.9107], ["O", 0.8252, 0.1864, 0.6503], ["Y", 0.5917, 0.3036, 0.7867], ["O", 0.5914, 0.7449, 0.7748], ["O", 0.3699, 0.46, 0.7577], ["O", 0.9002, 0.3873, 0.8363], ["O", 0.5148, 0.0073, 0.6495], ["Y", 0.5236, 0.8158, 0.6831], ["Y", 0.8455, 0.3184, 0.9335], ["O", 0.2426, 0.2528, 0.6997], ["Al", 0.985, 0.0642, 0.7837], ["Y", 0.1508, 0.6219, 0.6835], ["Y", 0.5963, 0.9444, 0.7883], ["Al", 0.6567, 0.1537, 0.668], ["O", 0.3329, 0.6524, 0.9568], ["O", 0.3545, 0.1477, 0.9605], ["O", 0.9621, 0.9853, 0.8664], ["O", 0.9783, 0.6495, 0.7021], ["O", 0.4765, 0.5202, 0.8282], ["Y", 0.8895, 0.2746, 0.7976], ["Y", 0.5323, 0.7806, 0.9314], ["Y", 0.2841, 0.8575, 0.7412], ["O", 0.1183, 0.4415, 0.7843], ["O", 0.3015, 0.2925, 0.9114], ["O", 0.679, 0.32, 0.6488], ["Al", 0.0287, 0.8468, 0.7906], ["O", 0.7001, 0.824, 0.962], ["O", 0.51, 0.6382, 0.7124], ["O", 0.4827, 0.1975, 0.8569], ["O", 0.2172, 0.9799, 0.7162], ["O", 0.0838, 0.1931, 0.7575], ["O", 0.1051, 0.634, 0.8197], ["O", 0.1424, 0.3167, 0.6477], ["O", 0.0616, 0.4851, 0.9103], ["Al", 0.9658, 0.7551, 0.6753], ["O", 0.5551, 0.8965, 0.8882], ["O", 0.4694, 0.4925, 0.959], ["O", 0.6893, 0.7827, 0.8461], ["O", 0.7509, 0.8317, 0.9095], ["O", 0.351, 0.6682, 0.6535], ["Al", 0.0663, 0.0916, 0.839], ["O", 0.8353, 0.6392, 0.6496], ["Y", 0.7076, 0.3505, 0.8632], ["Al", 0.3398, 0.9897, 0.948], ["Al", 0.101, 0.5974, 0.7794], ["Y", 0.4239, 0.9841, 0.8766], ["O", 0.2474, 0.4636, 0.851], ["Al", 0.9941, 0.3073, 0.6679], ["Y", 0.0385, 0.6783, 0.9341], ["O", 0.6767, 0.0521, 0.6986], ["O", 0.2987, 0.1632, 0.6499], ["O", 0.979, 0.5004, 0.962], ["O", 0.5066, 0.9966, 0.7506], ["O", 0.9031, 0.7207, 0.8136], ["O", 0.6765, 0.3291, 0.9572], ["Al", 0.8734, 0.9724, 0.6688], ["Y", 0.2526, 0.4616, 0.9305], ["O", 0.1865, 0.8429, 0.9613], ["Y", 0.837, 0.7462, 0.8738], ["Y", 0.4575, 0.697, 0.8556], ["O", 0.0597, 0.407, 0.7], ["O", 0.1467, 0.7945, 0.7792], ["O", 0.8204, 0.0508, 0.7849], ["O", 0.6561, 0.1649, 0.805]]}, "structure_after_r2scan": {"lattice_angstrom": [[9.567, 5.524, 0.0], [-9.567, 5.524, 0.0], [0.0, 0.0, 45.94]], "sites_fractional": [["Ga", 0.0003, 0.4981, 0.6113], ["Ga", 0.1593, 0.8301, 0.6131], ["Ga", 0.0042, 0.0055, 0.6065], ["Ga", 0.1653, 0.3361, 0.6079], ["Ga", 0.336, 0.6678, 0.6141], ["Ga", 0.3304, 0.1697, 0.6101], ["Ga", 0.5026, 0.4997, 0.6112], ["Ga", 0.6728, 0.8402, 0.6122], ["Ga", 0.4998, 0.9991, 0.6102], ["Ga", 0.6679, 0.3305, 0.609], ["Ga", 0.834, 0.6672, 0.6092], ["Ga", 0.833, 0.1714, 0.6102], ["N", 0.1687, 0.6689, 0.5985], ["N", 0.3289, 0.9978, 0.5986], ["N", 0.1696, 0.1722, 0.5943], ["N", 0.3372, 0.5031, 0.5978], ["N", 0.5024, 0.833, 0.5979], ["N", 0.5008, 0.3326, 0.5965], ["N", 0.6677, 0.6706, 0.5975], ["N", 0.8342, 0.0049, 0.5963], ["N", 0.665, 0.1647, 0.5957], ["N", 0.8345, 0.5003, 0.5964], ["N", 0.9993, 0.8334, 0.5963], ["N", 0.9982, 0.3339, 0.5952], ["Ga", 0.1675, 0.6672, 0.5554], ["Ga", 0.3322, 0.9992, 0.5551], ["Ga", 0.1677, 0.168, 0.5529], ["Ga", 0.3345, 0.5015, 0.5548], ["Ga", 0.5002, 0.8326, 0.5551], ["Ga", 0.4999, 0.3333, 0.5542], ["Ga", 0.6666, 0.6676, 0.5547], ["Ga", 0.8324, 0.0006, 0.554], ["Ga", 0.6666, 0.1663, 0.5537], ["Ga", 0.8341, 0.4999, 0.5541], ["Ga", 0.0005, 0.8327, 0.5538], ["Ga", 0.9993, 0.3333, 0.5536], ["N", 0.0, 0.5, 0.5403], ["N", 0.1667, 0.8333, 0.5403], ["N", 0.0, 0.0, 0.5403], ["N", 0.1667, 0.3333, 0.5403], ["N", 0.3333, 0.6667, 0.5403], ["N", 0.3333, 0.1667, 0.5403], ["N", 0.5, 0.5, 0.5403], ["N", 0.6667, 0.8333, 0.5403], ["N", 0.5, 0.0, 0.5403], ["N", 0.6667, 0.3333, 0.5403], ["N", 0.8333, 0.6667, 0.5403], ["N", 0.8333, 0.1667, 0.5403], ["Ga", 0.0, 0.5, 0.4977], ["Ga", 0.1667, 0.8333, 0.4977], ["Ga", 0.0, 0.0, 0.4977], ["Ga", 0.1667, 0.3333, 0.4977], ["Ga", 0.3333, 0.6667, 0.4977], ["Ga", 0.3333, 0.1667, 0.4977], ["Ga", 0.5, 0.5, 0.4977], ["Ga", 0.6667, 0.8333, 0.4977], ["Ga", 0.5, 0.0, 0.4977], ["Ga", 0.6667, 0.3333, 0.4977], ["Ga", 0.8333, 0.6667, 0.4977], ["Ga", 0.8333, 0.1667, 0.4977], ["N", 0.1667, 0.6667, 0.4837], ["N", 0.3333, 1.0, 0.4837], ["N", 0.1667, 0.1667, 0.4837], ["N", 0.3333, 0.5, 0.4837], ["N", 0.5, 0.8333, 0.4837], ["N", 0.5, 0.3333, 0.4837], ["N", 0.6667, 0.6667, 0.4837], ["N", 0.8333, 1.0, 0.4837], ["N", 0.6667, 0.1667, 0.4837], ["N", 0.8333, 0.5, 0.4837], ["N", 0.0, 0.8333, 0.4837], ["N", 1.0, 0.3333, 0.4837], ["Ga", 0.1667, 0.6667, 0.4411], ["Ga", 0.3333, 1.0, 0.4411], ["Ga", 0.1667, 0.1667, 0.4411], ["Ga", 0.3333, 0.5, 0.4411], ["Ga", 0.5, 0.8333, 0.4411], ["Ga", 0.5, 0.3333, 0.4411], ["Ga", 0.6667, 0.6667, 0.4411], ["Ga", 0.8333, 1.0, 0.4411], ["Ga", 0.6667, 0.1667, 0.4411], ["Ga", 0.8333, 0.5, 0.4411], ["Ga", 0.0, 0.8333, 0.4411], ["Ga", 1.0, 0.3333, 0.4411], ["N", 0.0, 0.5, 0.4272], ["N", 0.1667, 0.8333, 0.4272], ["N", 0.0, 0.0, 0.4272], ["N", 0.1667, 0.3333, 0.4272], ["N", 0.3333, 0.6667, 0.4272], ["N", 0.3333, 0.1667, 0.4272], ["N", 0.5, 0.5, 0.4272], ["N", 0.6667, 0.8333, 0.4272], ["N", 0.5, 0.0, 0.4272], ["N", 0.6667, 0.3333, 0.4272], ["N", 0.8333, 0.6667, 0.4272], ["N", 0.8333, 0.1667, 0.4272], ["Ga", 0.0, 0.5, 0.3846], ["Ga", 0.1667, 0.8333, 0.3846], ["Ga", 0.0, 0.0, 0.3846], ["Ga", 0.1667, 0.3333, 0.3846], ["Ga", 0.3333, 0.6667, 0.3846], ["Ga", 0.3333, 0.1667, 0.3846], ["Ga", 0.5, 0.5, 0.3846], ["Ga", 0.6667, 0.8333, 0.3846], ["Ga", 0.5, 0.0, 0.3846], ["Ga", 0.6667, 0.3333, 0.3846], ["Ga", 0.8333, 0.6667, 0.3846], ["Ga", 0.8333, 0.1667, 0.3846], ["N", 0.1667, 0.6667, 0.3707], ["N", 0.3333, 1.0, 0.3707], ["N", 0.1667, 0.1667, 0.3707], ["N", 0.3333, 0.5, 0.3707], ["N", 0.5, 0.8333, 0.3707], ["N", 0.5, 0.3333, 0.3707], ["N", 0.6667, 0.6667, 0.3707], ["N", 0.8333, 1.0, 0.3707], ["N", 0.6667, 0.1667, 0.3707], ["N", 0.8333, 0.5, 0.3707], ["N", 0.0, 0.8333, 0.3707], ["N", 1.0, 0.3333, 0.3707], ["H", 0.3333, 1.0, 0.3485], ["H", 0.1667, 0.1667, 0.3485], ["H", 0.3333, 0.5, 0.3485], ["H", 0.5, 0.8333, 0.3485], ["H", 0.6667, 0.6667, 0.3485], ["H", 0.6667, 0.1667, 0.3485], ["H", 0.8333, 0.5, 0.3485], ["H", 0.0, 0.8333, 0.3485], ["H", 1.0, 0.3333, 0.3485], ["Ga", 0.997, 0.5002, 0.0011], ["Ga", 0.1681, 0.8325, 0.0014], ["Ga", 0.0007, 0.9972, 0.0013], ["Ga", 0.1638, 0.3317, 0.0021], ["Ga", 0.3323, 0.6651, 0.9978], ["Ga", 0.3357, 0.1658, 0.0011], ["Ga", 0.4959, 0.5017, 0.9993], ["Ga", 0.6718, 0.8317, 0.0011], ["Ga", 0.5013, 0.9955, 0.9981], ["Ga", 0.6677, 0.3335, 0.9984], ["Ga", 0.8321, 0.6642, 0.9986], ["Ga", 0.8307, 0.1656, 0.0025], ["N", 0.168, 0.6658, 0.0138], ["N", 0.3365, 0.9984, 0.0143], ["N", 0.1675, 0.1644, 0.0141], ["N", 0.3296, 0.4995, 0.0142], ["N", 0.5015, 0.8305, 0.0129], ["N", 0.5015, 0.3353, 0.0132], ["N", 0.6666, 0.6628, 0.0141], ["N", 0.8361, 0.0009, 0.0151], ["N", 0.6628, 0.1644, 0.0133], ["N", 0.8295, 0.4994, 0.0143], ["N", 0.9998, 0.8312, 0.0139], ["N", 0.9975, 0.3337, 0.0151], ["Ga", 0.1675, 0.6663, 0.0563], ["Ga", 0.3343, 0.9998, 0.0565], ["Ga", 0.167, 0.1662, 0.0567], ["Ga", 0.3334, 0.5008, 0.0563], ["Ga", 0.4997, 0.8329, 0.0557], ["Ga", 0.5011, 0.3344, 0.0558], ["Ga", 0.6668, 0.6655, 0.0562], ["Ga", 0.8336, 0.9999, 0.0571], ["Ga", 0.6651, 0.1664, 0.0561], ["Ga", 0.8322, 0.5001, 0.0563], ["Ga", 0.9995, 0.8325, 0.0565], ["Ga", 0.9998, 0.3339, 0.0571], ["N", 0.0, 0.5, 0.0705], ["N", 0.1667, 0.8333, 0.0705], ["N", 0.0, 0.0, 0.0705], ["N", 0.1667, 0.3333, 0.0705], ["N", 0.3333, 0.6667, 0.0705], ["N", 0.3333, 0.1667, 0.0705], ["N", 0.5, 0.5, 0.0705], ["N", 0.6667, 0.8333, 0.0705], ["N", 0.5, 0.0, 0.0705], ["N", 0.6667, 0.3333, 0.0705], ["N", 0.8333, 0.6667, 0.0705], ["N", 0.8333, 0.1667, 0.0705], ["Ga", 0.0, 0.5, 0.1131], ["Ga", 0.1667, 0.8333, 0.1131], ["Ga", 0.0, 0.0, 0.1131], ["Ga", 0.1667, 0.3333, 0.1131], ["Ga", 0.3333, 0.6667, 0.1131], ["Ga", 0.3333, 0.1667, 0.1131], ["Ga", 0.5, 0.5, 0.1131], ["Ga", 0.6667, 0.8333, 0.1131], ["Ga", 0.5, 0.0, 0.1131], ["Ga", 0.6667, 0.3333, 0.1131], ["Ga", 0.8333, 0.6667, 0.1131], ["Ga", 0.8333, 0.1667, 0.1131], ["N", 0.1667, 0.6667, 0.127], ["N", 0.3333, 1.0, 0.127], ["N", 0.1667, 0.1667, 0.127], ["N", 0.3333, 0.5, 0.127], ["N", 0.5, 0.8333, 0.127], ["N", 0.5, 0.3333, 0.127], ["N", 0.6667, 0.6667, 0.127], ["N", 0.8333, 1.0, 0.127], ["N", 0.6667, 0.1667, 0.127], ["N", 0.8333, 0.5, 0.127], ["N", 0.0, 0.8333, 0.127], ["N", 1.0, 0.3333, 0.127], ["Ga", 0.1667, 0.6667, 0.1696], ["Ga", 0.3333, 1.0, 0.1696], ["Ga", 0.1667, 0.1667, 0.1696], ["Ga", 0.3333, 0.5, 0.1696], ["Ga", 0.5, 0.8333, 0.1696], ["Ga", 0.5, 0.3333, 0.1696], ["Ga", 0.6667, 0.6667, 0.1696], ["Ga", 0.8333, 1.0, 0.1696], ["Ga", 0.6667, 0.1667, 0.1696], ["Ga", 0.8333, 0.5, 0.1696], ["Ga", 0.0, 0.8333, 0.1696], ["Ga", 1.0, 0.3333, 0.1696], ["N", 0.0, 0.5, 0.1835], ["N", 0.1667, 0.8333, 0.1835], ["N", 0.0, 0.0, 0.1835], ["N", 0.1667, 0.3333, 0.1835], ["N", 0.3333, 0.6667, 0.1835], ["N", 0.3333, 0.1667, 0.1835], ["N", 0.5, 0.5, 0.1835], ["N", 0.6667, 0.8333, 0.1835], ["N", 0.5, 0.0, 0.1835], ["N", 0.6667, 0.3333, 0.1835], ["N", 0.8333, 0.6667, 0.1835], ["N", 0.8333, 0.1667, 0.1835], ["Ga", 0.0, 0.5, 0.2261], ["Ga", 0.1667, 0.8333, 0.2261], ["Ga", 0.0, 0.0, 0.2261], ["Ga", 0.1667, 0.3333, 0.2261], ["Ga", 0.3333, 0.6667, 0.2261], ["Ga", 0.3333, 0.1667, 0.2261], ["Ga", 0.5, 0.5, 0.2261], ["Ga", 0.6667, 0.8333, 0.2261], ["Ga", 0.5, 0.0, 0.2261], ["Ga", 0.6667, 0.3333, 0.2261], ["Ga", 0.8333, 0.6667, 0.2261], ["Ga", 0.8333, 0.1667, 0.2261], ["N", 0.1667, 0.6667, 0.2401], ["N", 0.3333, 1.0, 0.2401], ["N", 0.1667, 0.1667, 0.2401], ["N", 0.3333, 0.5, 0.2401], ["N", 0.5, 0.8333, 0.2401], ["N", 0.5, 0.3333, 0.2401], ["N", 0.6667, 0.6667, 0.2401], ["N", 0.8333, 1.0, 0.2401], ["N", 0.6667, 0.1667, 0.2401], ["N", 0.8333, 0.5, 0.2401], ["N", 0.0, 0.8333, 0.2401], ["N", 1.0, 0.3333, 0.2401], ["H", 0.3333, 1.0, 0.2623], ["H", 0.1667, 0.1667, 0.2623], ["H", 0.3333, 0.5, 0.2623], ["H", 0.5, 0.8333, 0.2623], ["H", 0.6667, 0.6667, 0.2623], ["H", 0.6667, 0.1667, 0.2623], ["H", 0.8333, 0.5, 0.2623], ["H", 0.0, 0.8333, 0.2623], ["H", 1.0, 0.3333, 0.2623], ["O", 0.4306, 0.6064, 0.9001], ["O", 0.7039, 0.4836, 0.8224], ["O", 0.6601, 0.4844, 0.6997], ["Y", 0.8089, 0.5325, 0.7354], ["Al", 0.8995, 0.5767, 0.8234], ["Y", 0.0893, 0.5343, 0.864], ["O", 0.3823, 0.2583, 0.8025], ["O", 0.7063, 0.3049, 0.7451], ["Y", 0.1658, 0.4247, 0.7413], ["O", 0.1283, 0.82, 0.6545], ["O", 0.2801, 0.9745, 0.8372], ["O", 0.0391, 0.2254, 0.8183], ["Al", 0.5283, 0.6221, 0.7512], ["Al", 0.3427, 0.1522, 0.8329], ["O", 0.0125, 0.4767, 0.6502], ["O", 0.6466, 0.5556, 0.7612], ["O", 0.9117, 0.8738, 0.6922], ["Y", 0.2722, 0.4067, 0.8071], ["Y", 0.4163, 0.4167, 0.8724], ["O", 0.1308, 0.3051, 0.9624], ["O", 0.1713, 0.6373, 0.7443], ["O", 0.0819, 0.0279, 0.8086], ["O", 0.9037, 0.5258, 0.7819], ["O", 0.6097, 0.4511, 0.8945], ["Al", 0.1542, 0.1857, 0.6652], ["O", 0.3389, 0.837, 0.6982], ["O", 0.74, 0.2149, 0.8916], ["Al", 0.9829, 0.1546, 0.9499], ["Al", 0.2567, 0.8098, 0.8308], ["Al", 0.6911, 0.4867, 0.6629], ["O", 0.7061, 0.8777, 0.6526], ["O", 0.0181, 0.0244, 0.6458], ["O", 0.5316, 0.1797, 0.6954], ["Y", 0.5036, 0.3529, 0.9365], ["O", 0.9788, 0.1579, 0.9123], ["O", 0.8393, 0.1663, 0.9619], ["Y", 0.1394, 0.0821, 0.9029], ["Y", 0.3315, 0.0211, 0.6773], ["Al", 0.6108, 0.1451, 0.7256], ["O", 0.9854, 0.8442, 0.9127], ["O", 0.4803, 0.973, 0.9573], ["O", 0.9853, 0.0014, 0.9595], ["Y", 0.6751, 0.6765, 0.8077], ["Y", 0.06, 0.0538, 0.7242], ["Al", 0.8487, 0.8365, 0.9412], ["O", 0.2362, 0.1979, 0.8552], ["O", 0.2727, 0.7635, 0.8676], ["O", 0.4179, 0.8325, 0.8186], ["O", 0.8573, 0.6938, 0.9585], ["O", 0.9043, 0.6042, 0.866], ["O", 0.5371, 0.4896, 0.6505], ["O", 0.9806, 0.1432, 0.6866], ["O", 0.9536, 0.9241, 0.7637], ["Y", 0.7852, 0.0293, 0.8838], ["Y", 0.4459, 0.4407, 0.6942], ["O", 0.3088, 0.0167, 0.911], ["O", 0.825, 0.1951, 0.6508], ["Y", 0.596, 0.3313, 0.7876], ["O", 0.5856, 0.7628, 0.7752], ["O", 0.3646, 0.4793, 0.7611], ["O", 0.899, 0.4077, 0.8367], ["O", 0.5144, 0.016, 0.6503], ["Y", 0.5216, 0.8291, 0.6835], ["Y", 0.8436, 0.3253, 0.9334], ["O", 0.2437, 0.2535, 0.6996], ["Al", 0.9803, 0.0817, 0.7845], ["Y", 0.1497, 0.6319, 0.6835], ["Y", 0.5923, 0.9641, 0.7889], ["Al", 0.6562, 0.1646, 0.6686], ["O", 0.3355, 0.6584, 0.9575], ["O", 0.3516, 0.1522, 0.9613], ["O", 0.9695, 0.0038, 0.8666], ["O", 0.9736, 0.6553, 0.7019], ["O", 0.4786, 0.545, 0.8297], ["Y", 0.8876, 0.2925, 0.7984], ["Y", 0.5332, 0.7916, 0.9316], ["Y", 0.2798, 0.8699, 0.7417], ["O", 0.113, 0.4614, 0.7861], ["O", 0.3012, 0.3056, 0.9117], ["O", 0.6795, 0.3302, 0.6498], ["Al", 0.0237, 0.8652, 0.7916], ["O", 0.6996, 0.8304, 0.9621], ["O", 0.4978, 0.6453, 0.7134], ["O", 0.4843, 0.2144, 0.8576], ["O", 0.2088, 0.9857, 0.7165], ["O", 0.0738, 0.2088, 0.7576], ["O", 0.103, 0.6563, 0.8207], ["O", 0.1429, 0.3214, 0.6478], ["O", 0.06, 0.4971, 0.9106], ["Al", 0.9646, 0.7641, 0.6754], ["O", 0.5533, 0.9088, 0.8893], ["O", 0.4689, 0.4943, 0.9599], ["O", 0.6911, 0.8093, 0.8474], ["O", 0.7538, 0.846, 0.9095], ["O", 0.3509, 0.6783, 0.6539], ["Al", 0.0703, 0.1134, 0.8391], ["O", 0.8329, 0.6476, 0.65], ["Y", 0.708, 0.366, 0.8639], ["Al", 0.338, 0.9963, 0.948], ["Al", 0.0929, 0.6158, 0.7805], ["Y", 0.4296, 0.0039, 0.8768], ["O", 0.2476, 0.4834, 0.8523], ["Al", 0.9966, 0.3157, 0.6682], ["Y", 0.0335, 0.6847, 0.9332], ["O", 0.676, 0.0671, 0.6998], ["O", 0.2978, 0.1693, 0.6496], ["O", 0.9779, 0.5081, 0.962], ["O", 0.5025, 0.015, 0.7512], ["O", 0.9034, 0.7451, 0.8169], ["O", 0.6739, 0.3328, 0.9578], ["Al", 0.8728, 0.9788, 0.6691], ["Y", 0.2503, 0.4715, 0.9301], ["O", 0.1852, 0.8469, 0.9609], ["Y", 0.8455, 0.7672, 0.8728], ["Y", 0.4558, 0.7151, 0.8566], ["O", 0.07, 0.4187, 0.6998], ["O", 0.1363, 0.8094, 0.7788], ["O", 0.8157, 0.0659, 0.7884], ["O", 0.6546, 0.187, 0.8056]]}, "definitions": "The barrier for holes is the channel's valence edge less the insulator's, and that for electrons is the insulator's conduction edge less the channel's. By our own rule, the glass's valence edge passes over one filled level for every 20 anions, which in oxides usually puts it 0.2 to 0.7 eV under the highest, and with nitrogen can put it further. Its conduction edge passes over up to as many empty levels that are spread over fewer than ten atoms.", "run_times": ["r²SCAN and HSE06 on the channel's crystal (4 atoms): 11 s on 16 vCPUs (Intel Xeon).", "melt, quench and vibrations of the glass with PET-MAD, 6 runs (105 atoms): 1,989 to 2,184 s each on 4 vCPUs (AMD EPYC).", "r²SCAN relaxation of the glass in the DFT code, 6 runs (105 atoms): 94 to 702 s each on 16 vCPUs (AMD EPYC, Intel Xeon).", "levels of the glass in the DFT code, once with HSE06 and twice with dielectric-dependent PBE0, 6 runs (105 atoms): 182 to 399 s each on 16 vCPUs (AMD EPYC, Intel Xeon).", "melt and quench of the insulator on the channel with PET-MAD, 10 runs (287 atoms): 1,051 to 1,559 s each on 16 vCPUs (AMD EPYC).", "r²SCAN relaxation of the stack in the DFT code, 10 runs (377 atoms): 304 to 1,069 s each on 16 vCPUs (AMD EPYC, Intel Xeon)."]}